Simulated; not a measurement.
{"formula": "CdSnAsP", "space_group": "R3m", "property": "phonon spectrum", "method": {"name": "harmonic phonons by finite displacements in r²SCAN+rVV10", "program": "The DFT code for the forces and phonopy 4.13 for the dynamical matrices, with our own scripts for the force constants, their interpolation and the sums", "known_error": "In our tests on crystals that r²SCAN makes metals without moments, the entropy at 298 K was typically 2% from the measured one and at worst 13% too low (13 crystals), the highest optical frequency at Γ, without any longitudinal shift, typically 4% and at worst 14% (14), and the zone's boundary wasn't tested. Those tests had phonopy's usual interpolation, and not this one, which hasn't been tested against measurement. It's least sure for the softest sound waves, which it can make too stiff or too soft, and so for the displacements, above all in layers, chains or molecules."}, "notes": ["The force constants are from frozen waves at 4 distinct wavevectors, on a superlattice that is at least 8 Å across. The softest waves were calculated again with more k-points.", "The electrons are smeared by 0.15 eV, which weakens any anomaly that comes from the Fermi surface.", "On a superlattice under 10 Å across the displacements may be off by 5% or more, since it has few of the long waves on which they rest.", "The sums over the modes are given whether or not the crystal survives to each temperature, and leave out anharmonicity, thermal expansion and the electrons' part.", "The k-points can move a metal's low modes far: in our tests a denser mesh raised one by half in one metal, and made a large imaginary one real in another.", "An instability that the Fermi surface causes between the calculated wavevectors could be missed, as could a weak one to a uniform strain.", "The Debye temperature is that of a Debye spectrum with the same mean frequency, and can lie far from the usual one, which rests on the sound waves.", "Wavevectors q are in the reciprocal axes of the conventional cell.", "The values leave out spin–orbit coupling."], "caution": "Some of these results are doubtful; see the notes after them.", "values": {"has_imaginary_modes": false, "highest_frequency_cm-1": 346, "optical_frequencies_at_gamma_cm-1": [46, 46, 112, 196, 196, 209, 294, 294, 331], "frequencies_at_zone_boundary_cm-1": {"q = (0, 0, 3/2)": [28, 28, 45, 45, 89, 91, 197, 197, 205, 294, 294, 346], "q = (0, 1/2, 1)": [36, 43, 55, 64, 145, 147, 185, 186, 199, 318, 322, 330], "q = (1/2, 0, 1/2)": [41, 66, 67, 75, 128, 141, 185, 187, 198, 318, 325, 333]}, "dispersion_cm-1": {"(ζ, 0, 0)": {"ζ = 0": [0, 0, 0, 46, 46, 111, 196, 196, 209, 294, 294, 331], "ζ = 3/8*": [38, 51, 63, 78, 119, 140, 187, 188, 200, 315, 320, 331], "ζ = 3/4*": [38, 45, 57, 77, 101, 120, 192, 194, 199, 307, 310, 335], "ζ = 9/8*": [26, 41, 50, 55, 77, 108, 195, 197, 203, 298, 299, 340], "ζ = 3/2": [36, 43, 55, 64, 145, 147, 185, 186, 199, 318, 322, 330]}, "(ζ, ζ, 0)": {"ζ = 0": [0, 0, 0, 46, 46, 111, 196, 196, 209, 294, 294, 331], "ζ = 1/6*": [32, 50, 64, 82, 97, 129, 190, 194, 199, 307, 316, 331], "ζ = 1/4*": [42, 64, 71, 93, 120, 141, 187, 190, 193, 312, 329, 330], "ζ = 1/3*": [49, 57, 71, 106, 127, 143, 185, 189, 190, 313, 328, 334], "ζ = 1/2": [36, 43, 55, 64, 145, 147, 185, 186, 199, 318, 322, 330]}, "(0, 0, ζ)": {"ζ = 0": [0, 0, 0, 46, 46, 111, 196, 196, 209, 294, 294, 331], "ζ = 3/8*": [10, 10, 25, 46, 46, 111, 196, 196, 208, 294, 294, 333], "ζ = 3/4*": [19, 19, 46, 46, 50, 109, 197, 197, 206, 294, 294, 339], "ζ = 9/8*": [25, 25, 45, 45, 71, 103, 197, 197, 205, 294, 294, 344], "ζ = 3/2": [28, 28, 45, 45, 89, 91, 197, 197, 205, 294, 294, 346]}}, "density_of_states": {"bin_width_cm-1": 20, "percent_of_modes": [0, 5, 14, 11, 4, 4, 7, 4, 0, 23, 2, 0, 0, 0, 1, 11, 13, 0]}, "mean_frequency_cm-1": 168, "mean_frequency_by_element_cm-1": {"Cd": 100, "Sn": 127, "As": 157, "P": 286}, "debye_temperature_of_the_mean_frequency_K": 321, "widest_gap_cm-1": 85, "branch_groups": [{"branches": 6, "range_cm-1": [0, 147], "kinetic_energy_percent": {"Cd": 45, "Sn": 33, "As": 16}}, {"branches": 3, "range_cm-1": [184, 209], "kinetic_energy_percent": {"As": 68, "Sn": 28}}, {"branches": 3, "range_cm-1": [294, 346], "kinetic_energy_percent": {"P": 86}}], "zero_point_energy_meV_per_atom": 31.2, "vibrational_free_energy_meV_per_atom": {"50 K": 30, "100 K": 24, "200 K": 2, "298 K": -32, "600 K": -177, "1000 K": -428}, "vibrational_entropy_J_per_K_mol_atoms": {"50 K": 6.4, "100 K": 15.0, "200 K": 28.1, "298 K": 37.1, "600 K": 53.8, "1000 K": 66.4}, "isochoric_heat_capacity_J_per_K_mol_atoms": {"50 K": 9.1, "100 K": 15.8, "200 K": 21.5, "298 K": 23.2, "600 K": 24.5, "1000 K": 24.8}, "isochoric_specific_heat_at_298_K_J_per_g_K": 0.276, "mean_on_site_force_constant_N_per_m": {"Cd": 102, "Sn": 155, "As": 123, "P": 163}, "rms_displacement_along_one_axis_at_298_K_Å": {"Cd": 0.14, "Sn": 0.112, "As": 0.109, "P": 0.126}, "rms_displacement_along_one_axis_at_0_K_Å": {"Cd": 0.047, "Sn": 0.041, "As": 0.044, "P": 0.053}, "rms_displacement_by_axis_at_298_K_Å": {"Cd": {"c": 0.138, "perpendicular to c": 0.141}, "Sn": {"c": 0.119, "perpendicular to c": 0.108}, "As": {"c": 0.108, "perpendicular to c": 0.11}, "P": {"c": 0.122, "perpendicular to c": 0.128}}}, "structure": {"cell": {"a": 4.238, "c": 20.658}, "sites": [["Cd", "3a", 0, 0, 0], ["Sn", "3a", 0, 0, 0.4784], ["As", "3a", 0, 0, 0.8662], ["P", "3a", 0, 0, 0.3597]], "relaxed_in": "r²SCAN+rVV10", "starting_structure": "a calculated one from the Alexandria database"}, "ground_state": {"method": "r²SCAN+rVV10", "program": "dft", "energy_above_hull_meV_per_atom": 48, "magnetic_order": "none"}, "notes_on_the_results": {"notes": ["For the interpolation, each force constant is shared among its pair's periodic images, with weights that fall as the seventh power of their distance, and the shares are then adjusted to meet Born and Huang's conditions of rotational invariance and zero stress. That leaves the modes at the superlattice's own wavevectors as they were calculated.", "The zone's boundary is listed only where a wave doubles the cell. The softest mode there has 37% of its kinetic energy on Sn, 35% on Cd and 20% on As, and moves the atoms mostly perpendicular to c.", "It's calculated as a metal, without LO–TO splitting, so if the real crystal has a gap, the top of each band of modes may be too low.", "The dispersion's lines are in the reciprocal axes of the conventional cell, and run from Γ up to the wave that doubles the primitive cell. A point with * is interpolated, which is least sure for the lowest branches, and can make a real mode imaginary, or an imaginary one real. On a superlattice under 10 Å across, a low mode with * can be off by half or more, as one was in our test of HfVGe.", "The remaining notes are on the crystal's structure and ground state.", "Another structure of this formula, one from OQMD in space group Cc, lies 46 meV per atom below the crystal.", "The ground state's bands, in r²SCAN+rVV10, touch or overlap only slightly, and that functional can close a real gap."]}, "run_times": {"this_property": ["r²SCAN+rVV10 single point (4 atoms, 1,568 k-points): 22 s on 4 vCPUs (AMD EPYC).", "r²SCAN+rVV10 single point, 33 runs: from 19 s (4 atoms, 1,568 k-points) to 91 s (8 atoms, 1,936 k-points) on 16 vCPUs (AMD EPYC), summing to 22 min.", "phonopy, phonon spectrum and thermal properties from given force constants (4 atoms): 1 s on 4 vCPUs (Intel Xeon).", "phonopy, phonon spectrum and thermal properties from given force constants (4 atoms): 1 s on 1 vCPU (Intel Xeon).", "phonopy, phonon density of states from given force constants (4 atoms): 1 s on 1 vCPU (Intel Xeon).", "phonopy, phonon dispersion from given force constants (4 atoms): 1 s on 1 vCPU (Intel Xeon).", "Together these used 6.0 vCPU-hours."]}}